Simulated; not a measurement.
{"formula": "Lu5Ge3", "space_group": "P6_3/mcm", "property": "relaxed structure and ground state", "method": {"name": "vdW-DF-cx", "program": "VASP 6.6.1", "in_general": "The crystal is relaxed with density functional theory in VASP, a plane-wave PAW code, using vdW-DF-cx, a nonlocal van der Waals functional, with spin. DFT starts from a learned potential's guess (PET-MAD or PET-OMat) where that lies near the starting structure, and from the starting structure too where the guess goes far. A few collinear magnetic orders are tried wherever a moment survives, and the relaxation keeps the starting symmetry unless such an order lowers it. All this is at 0 K, for perfectly ordered crystals, without zero-point energy, spin–orbit coupling or a Hubbard U. VASP gives the energies, forces and stresses, and our own optimiser moves the atoms and the cell, with the stress corrected for the finite cutoff."}, "structure": {"cell": {"a": 8.197, "c": 6.117}, "sites": [["Lu", "4d", "1/3", "2/3", 0], ["Lu", "6g", 0.2403, 0, 0.25], ["Ge", "6g", 0.6055, 0, 0.25]], "relaxed_in": "vdW-DF-cx", "starting_structure": "a calculated one from the Materials Project", "before_relaxation": {"space_group": "P6_3/mcm", "cell": {"a": 8.233, "c": 6.204}, "sites": [["Lu", "4d", "1/3", "2/3", 0], ["Lu", "6g", 0.2412, 0, 0.25], ["Ge", "6g", 0.6064, 0, 0.25]]}}, "values": {"volume_Å3_per_atom": 22.25, "density_g_per_cm3": 10.2, "formation_energy_eV_per_atom": -0.833, "band_gap_eV": 0.0, "magnetic_order": "none"}, "notes_on_the_results": {"notes": ["Relaxed Lu₅Ge₃: space group P6_3/mcm, 16 atoms in the primitive cell, 22.25 Å³ per atom, 10.20 g/cm³", "Neighbours: Lu1 has 6 Ge at 2.95 Å and 8 Lu (2 at 3.06 and 6 at 3.53 Å). Lu2 has 5 Ge (2 at 2.82, 1 at 2.99 and 2 at 3.31 Å) and 10 Lu (2 at 3.41, 4 at 3.53 and 4 at 3.64 Å). Ge has 9 Lu at 2.82 to 3.31 Å. The shortest Ge–Ge distance is 3.51 Å.", "Formation energy: −0.833 eV per atom, from hcp Lu (space group P6_3/mmc) and Ge (space group Fd-3m).", "Magnetism: no moments. No lower state came from starting with parallel spins.", "Band gap (vdW-DF-cx): none, so it is a metal. The density of states at the Fermi level, averaged over about 0.1 eV, is 0.47 per eV per atom."]}, "run_times": {"this_calculation": ["VASP, vdW-DF-cx single point, 4 runs (16 atoms): from 99 s (96 k-points, light settings) to 3.6 min (96 k-points, spin-polarised, light settings) on 32 vCPUs, summing to 10 min.", "The learned potential PET-OMat, finite-difference Hessian to precondition DFT's relaxation (16 atoms): 11 s on 4 vCPUs (AMD EPYC).", "VASP, vdW-DF-cx relaxation (16 atoms, 80 k-points, 6 steps): 8.4 min on 32 vCPUs (AMD EPYC).", "VASP, vdW-DF-cx single point with band energies (16 atoms, 175 k-points, bands at 64 k-points): 5.4 min on 32 vCPUs (Intel Xeon).", "Together these used 13 vCPU-hours."]}}